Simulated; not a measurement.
{"formula": "BeH2", "space_group": "Ibam", "property": "Seebeck coefficient against doping and temperature", "of": {"carriers": "holes"}, "method": {"name": "Boltzmann equation at a constant relaxation time, on HSE06's bands with spin–orbit coupling, as our own script fitted them to its levels and r²SCAN's", "program": "Our DFT code and BoltzTraP2 26.3.1", "known_error": "In our only tests with gaps over 1 eV in r²SCAN, on three oxides and TiCoSb, whose gaps reach 2.2 eV, it fell short of all 14 measured coefficients, typically by a third."}, "notes": ["BoltzTraP2 interpolated the bands from 300 k-points that symmetry leaves distinct, and misses further points near the edges by about 1 meV.", "Each mass is that of one parabolic band with as many holes and the same conductivity or Seebeck coefficient.", "The values without an axis are for grains of all orientations side by side.", "While one sign of carrier conducts, the coefficient depends on how the relaxation time changes with energy, and not on its length. The second set of values has scattering in proportion to the density of states, which in doped crystals missed measurements by more, nearly always falling short, and sometimes had the wrong sign.", "Doping only moves the Fermi level in the static crystal's bands, which is crude at 10²¹ per cm³. Phonon drag and polarons are left out, and whether the crystal can be so doped or so heated isn't calculated.", "The remaining notes are on the crystal's structure and ground state.", "The gap in r²SCAN is typically 20 to 30% too narrow, by our tests."], "caution": "Some of these results are doubtful; see the notes after them.", "values": {"net_doping_per_cm3": [1e+18, 1e+19, 1e+20, 1e+21], "seebeck_coefficient_microvolt_per_K": {"300 K": [655, 458, 268, 106], "600 K": [751, 553, 356, 169], "900 K": [798, 600, 402, 209]}, "seebeck_coefficient_with_scattering_by_density_of_states_microvolt_per_K": {"300 K": [520, 325, 159, 67], "600 K": [672, 474, 283, 129], "900 K": [741, 543, 348, 168]}, "seebeck_coefficient_by_axis_microvolt_per_K": {"a": {"300 K": [677, 479, 288, 120], "600 K": [766, 568, 370, 179], "900 K": [807, 609, 411, 215]}, "b": {"300 K": [649, 451, 259, 93], "600 K": [740, 542, 345, 161], "900 K": [790, 592, 394, 203]}, "c": {"300 K": [629, 433, 250, 99], "600 K": [736, 538, 342, 159], "900 K": [790, 592, 395, 205]}}, "conductivity_over_relaxation_time_1e18_per_ohm_m_s": {"300 K": [0.023, 0.23, 2.3, 20], "600 K": [0.02, 0.2, 2.0, 18], "900 K": [0.018, 0.18, 1.7, 17]}, "conductivity_over_relaxation_time_by_axis_1e18_per_ohm_m_s": {"a": {"300 K": [0.027, 0.27, 2.8, 28], "600 K": [0.027, 0.27, 2.7, 26], "900 K": [0.025, 0.25, 2.5, 24]}, "b": {"300 K": [0.026, 0.26, 2.5, 20], "600 K": [0.02, 0.2, 2.0, 17], "900 K": [0.017, 0.17, 1.7, 16]}, "c": {"300 K": [0.017, 0.17, 1.6, 13], "600 K": [0.013, 0.13, 1.2, 11], "900 K": [0.011, 0.11, 1.1, 9.7]}}, "fermi_level_below_the_valence_band_top_eV": {"300 K": [-0.11, -0.05, 0.01, 0.1], "600 K": [-0.31, -0.19, -0.07, 0.08], "900 K": [-0.52, -0.34, -0.16, 0.04]}, "conductivity_mass_in_electron_masses": {"300 K": [1.2, 1.2, 1.2, 1.4], "600 K": [1.4, 1.4, 1.4, 1.6], "900 K": [1.6, 1.6, 1.6, 1.7]}, "seebeck_mass_in_electron_masses": {"300 K": [3.5, 3.5, 3.7, 3.9], "600 K": [3.7, 3.7, 3.7, 3.7], "900 K": [3.5, 3.5, 3.5, 3.5]}, "highest_power_factor_over_relaxation_time_1e10_W_per_m_K2_s": {"300 K": 24, "600 K": 52, "900 K": 72}, "doping_at_that_power_factor_per_cm3": {"300 K": 5e+20, "600 K": 1e+21, "900 K": 1e+21}, "seebeck_coefficient_at_that_power_factor_microvolt_per_K": {"300 K": 144, "600 K": 169, "900 K": 209}, "gap_of_these_bands_eV": 6.72}, "structure": {"cell": {"a": 4.102, "b": 8.953, "c": 7.635}, "sites": [["Be", "4a", 0, 0, 0.25], ["Be", "8j", 0.1225, 0.1681, 0], ["H", "8j", 0.2228, 0.8109, 0], ["H", "16k", 0.2252, 0.0883, 0.1518]], "relaxed_in": "r²SCAN", "starting_structure": "a measured one from the Crystallography Open Database"}, "ground_state": {"method": "r²SCAN", "program": "our DFT code", "energy_above_hull_meV_per_atom": 0, "magnetic_order": "none"}, "notes_on_the_results": {"notes": ["The bands are r²SCAN's, corrected by a fit to HSE06's own levels at 60 k-points. Near the edges the fit misses a point that is left out of it by about 3 meV, on average.", "The bands have a gap of 6.72 eV, against a gap of 6.00 eV in r²SCAN with spin–orbit coupling.", "Within 0.3 eV of their top, the valence bands have maxima at the zone-boundary point k = (0, 1, 0) (one valley), at a point near k = (0, 0.56, 0.01) (2 valleys, 0.03 eV lower), at a point near k = (0, 0, 0.46) (2 valleys, 0.04 eV lower), at the zone-boundary point k = (0, 0.5, 0.5) (2 valleys, 0.11 eV lower) and further off at other points. Here k is in the reciprocal axes of the conventional cell. Valleys with a barrier of under 15 meV between them count as one.", "The highest power factor is sought among the dopings of 10¹⁷ to 10²¹ per cm³ that give the coefficient the carriers' own sign, and leave the Fermi level within 0.5 eV of the gap. At 600 and 900 K it is still rising at one of those limits.", "The remaining notes are on the crystal's structure and ground state.", "Only estimates put some other structures of this formula higher, so one may still be lower. They rest partly on a stored DFT result in ABINIT's r²SCAN, shifted by a fit to the scale of our DFT code's r²SCAN, and partly on a structure that a learned potential relaxed, and DFT didn't."]}, "run_times": {"this_property": ["Our DFT code, r²SCAN+SOC single point with band energies, 6 runs (18 atoms, 81 k-points): from 4 s (bands at 31 k-points) to 13 s (bands at 134 k-points) on 16 vCPUs, summing to 45 s.", "Gaussian-process model of a hybrid's correction to the bands, 3 runs: 1 to 2 s each on 4 vCPUs (AMD EPYC), summing to 5 s.", "Our DFT code, HSE06+SOC single point with band energies, 2 runs (18 atoms, 45 k-points, light settings): 30 s (bands at 28 k-points) and 33 s (bands at 20 k-points) on 16 vCPUs (AMD EPYC).", "BoltzTraP2, band interpolation and Boltzmann transport (18 atoms, 10 bands, 300 irreducible k-points): 6 s on 4 vCPUs (AMD EPYC).", "BoltzTraP2, band interpolation and search for valleys (18 atoms, 10 bands, 300 irreducible k-points): 4 s on 4 vCPUs (AMD EPYC).", "Together these used 30 vCPU-minutes."]}}